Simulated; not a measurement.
{"formula": "MgNb5O8", "space_group": "P4/m", "property": "electric field gradients and quadrupole couplings", "method": {"name": "r²SCAN", "program": "dft", "known_error": "In our tests on 74 crystals, 83 quadrupole couplings of various elements lay typically 10% from the measured ones, and within 25% four times in five, though small ones can be far off."}, "notes": ["The gradients are for atoms at rest. Vzz is the tensor's principal value of largest size. A coupling is the size of eQVzz/h, for the isotope's tabulated quadrupole moment Q (Stone, IAEA, INDC(NDS)-0833, 2021). A site's number counts its element's sites in the structure's order."], "caution": "Some of these results are doubtful; see the notes after them.", "values": {"sites": {"Mg": {"Vzz_1e21_V_per_m2": 0.18, "asymmetry": 0.0, "isotope": "25Mg", "quadrupole_coupling_size_MHz": 0.888, "highest_NQR_line_MHz": 0.266}, "Nb1": {"Vzz_1e21_V_per_m2": -19.9, "asymmetry": 0.0, "Vzz_axis": "along c", "isotope": "93Nb", "quadrupole_coupling_size_MHz": 154, "highest_NQR_line_MHz": 25.7}, "Nb2": {"Vzz_1e21_V_per_m2": -8.51, "asymmetry": 0.3, "Vzz_axis": "at right angles to c (towards a neighbouring O)", "isotope": "93Nb", "quadrupole_coupling_size_MHz": 65.9, "highest_NQR_line_MHz": 10.9}, "O1": {"Vzz_1e21_V_per_m2": -1.79, "asymmetry": 0.69, "isotope": "17O", "quadrupole_coupling_size_MHz": 1.11, "highest_NQR_line_MHz": 0.308}, "O2": {"Vzz_1e21_V_per_m2": -1.91, "asymmetry": 0.39, "isotope": "17O", "quadrupole_coupling_size_MHz": 1.18, "highest_NQR_line_MHz": 0.345}}}, "structure": {"cell": {"a": 6.502, "c": 4.092}, "sites": [["Mg", "1a", 0, 0, 0], ["Nb", "1c", 0.5, 0.5, 0], ["Nb", "4k", 0.2086, 0.3962, 0.5], ["O", "4j", 0.1989, 0.3761, 0], ["O", "4k", 0.0959, 0.7086, 0.5]], "relaxed_in": "r²SCAN", "starting_structure": "a guess, made by putting other elements into another crystal's structure, and relaxing or resizing it with learned potentials"}, "ground_state": {"method": "r²SCAN", "program": "dft", "energy_above_hull_meV_per_atom": 235, "magnetic_order": "none"}, "notes_on_the_results": {"notes": ["By Löwdin's projections, Nb1's d orbitals hold 3.93 electrons, and dxy + dx²−y² − (dxz + dyz)/2 − dz² is −0.91, with z along the axis of Vzz; Nb2's d orbitals hold 3.60 electrons, and dxy + dx²−y² − (dxz + dyz)/2 − dz² is −0.56, with z along the axis of Vzz. These counts move charge from anions to cations, so they compare only between sites with like neighbours, and to about 0.03 electron. A positive imbalance makes Vzz more positive, but uneven p orbitals, which aren't counted, often outweigh it.", "At Mg, O1 and O2, a coarser mesh of k-points may change the gradient by up to a quarter, or by 0.04 × 10²¹ V/m² where it is small."]}, "run_times": {"this_property": ["r²SCAN single point with electric field gradients, 2 runs (14 atoms): 7 s (504 k-points) and 14 s (1,078 k-points) on 16 vCPUs (AMD EPYC).", "r²SCAN single point (14 atoms, 504 k-points): 8 s on 16 vCPUs (AMD EPYC).", "Together these used 7.7 vCPU-minutes."]}}